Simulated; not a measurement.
{"material": "amorphous SiO₂/largely crystalline HfO₂ with an oxide layer of 75% Ba and 25% Ge", "family": "dipole layers between amorphous silica and largely crystalline hafnia", "design": {"dopant": "Ba", "codopant": "Ge", "share": 25}, "added_cations_1e14_per_cm2": {"Ba": 5.44, "Ge": 1.81}, "method": "Learned potentials made this structure. NEP89 quenched the two films, and PET-MAD relaxed them, and then, with every mass set to 25 u, melted the middle of the stack at 5000 K, held it at 3200 K for 4.5 ps, cooled it to 1400 K in 9 ps and then to 100 K, and relaxed it. r²SCAN at 500 eV (PAW, Γ point, dipole correction) then relaxed it for up to 12 steps, towards 0.12 eV/Å. Atoms tagged 0 stayed where the potentials put them, and those tagged 2 moved as one body. The undoped stacks' and crystalline oxides' values were calculated beforehand in the DFT code, with the same PAW files. A threshold shift is the vacuum step of a blank, which is the same stack with a layer of HfO₂, less this stack's.", "check_against_measurements": "This method missed its check: for six elements, differences between mean shifts were 0.32 V off, where 0.25 was allowed and predicting no change gives 0.44. That supports a large change's direction, and not its size. The other quantities are unchecked. No measured shift was compared for Ba. No measured shift was compared for Ge.", "limits": "There is no silicon channel, gate metal or fixed charge, and the layer was put at the interface by hand. The potentials have no explicit long-range electrostatics. PET-MAD's energies favour large dipoles more than r²SCAN's do, so it probably exaggerates differences between layers. The slab's free faces can set its gap. The melt's height is fixed by an assumed volume for each oxide, which the added thickness mostly repeats.", "note": "This is one small glass. Its step scatters from glass to glass by 0.6 to 1.2 V, depending on the layer, so only the mean of many is a prediction. A state's shares are as the DFT code divides it among the atoms, and another division would give other shares.", "zero_of_the_shifts": "The blank only adds HfO₂ to HfO₂, which should shift nothing, yet its vacuum step lies 0.26 ± 0.05 V from that of the stack with no layer, for an unknown cause. So the zero of these shifts is unsure by about that much, and those from the blank were mostly more negative than the measured ones.", "threshold_shift_of_all_cells_V": {"mean": -1.152, "standard_error": 0.093, "cells": 126, "mean_from_the_stack_with_no_layer": -0.889}, "r2SCAN": {"vacuum_step_hafnia_less_silica_eV": -0.296, "slab_gap_eV": 3.982, "highest_filled_state_shares": {"Si": 0.0, "O": 0.95, "Hf": 0.05, "Ba": 0.0, "Ge": 0.0}, "lowest_empty_state_shares": {"Si": 0.02, "O": 0.56, "Hf": 0.25, "Ba": 0.07, "Ge": 0.1}, "threshold_shift_V": -1.725, "largest_force_left_eV_per_angstrom": 0.095, "dopants": {"Ba": {"effective_coordination_number": 5.4, "oxygen_bond_angstrom": 2.702, "share_of_its_oxygens_on_Si": 0.48, "share_of_its_oxygens_on_Hf": 0.59}, "Ge": {"effective_coordination_number": 4.3, "oxygen_bond_angstrom": 1.801, "share_of_its_oxygens_on_Si": 0.0, "share_of_its_oxygens_on_Hf": 0.89}}, "Si_O_Si_bridges": 44, "oxygens_on_one_Si": 8, "O_O_bonds": 0}, "structure_from_the_learned_potentials": {"cell_angstrom": [10.5, 10.5, 29.0], "elements": "Si O O Si O O Si O O O O O O O O O O O Si Si O Si O O O O Si Si O O Si O O Si Si O Si O Si Si O O O O Si Si O O O O O O O Si Si O O O Si Si Si O O Si O O O Si O O O Si O Hf Hf O Hf O O O Hf O O Hf O O O O O O Hf Hf Hf O O O O Hf O Hf Hf O O Hf Hf O O Hf O Hf Hf O Hf O Hf O Hf O O O O O Hf O O Hf O O O Hf O O O O O O O O O O O Hf O Hf O O O O O Ba O O Ba Ge Ba Ba O Ba Ba Ge O O", "tags": "110110010111001001101111011001000100010100000111100100100011011010001010111222122112212221121211222211121221122221121111221122121121211221221112111111111111111111", "positions_angstrom": [[3.79, 10.454, 11.243], [3.025, 6.446, 9.685], [6.627, 9.704, 5.187], [0.98, 0.937, 11.027], [8.661, 6.084, 11.727], [6.718, 4.893, 7.381], [4.509, 2.993, 8.094], [5.886, 2.925, 8.938], [7.6, 8.615, 7.478], [0.268, 0.627, 12.45], [6.082, 6.106, 11.799], [6.774, 9.76, 9.859], [5.556, 5.339, 5.043], [1.045, 4.351, 5.704], [3.931, 9.856, 9.705], [8.348, 3.036, 8.044], [1.243, 9.675, 5.318], [7.501, 4.6, 10.028], [1.499, 6.221, 10.296], [0.204, 8.68, 6.094], [3.296, 9.521, 12.431], [6.636, 10.079, 11.473], [3.406, 4.301, 13.241], [0.828, 7.665, 10.11], [4.457, 6.346, 7.163], [8.006, 0.042, 12.176], [6.049, 7.285, 12.949], [7.862, 9.688, 6.263], [9.864, 2.401, 6.007], [0.239, 2.282, 10.382], [4.021, 10.445, 8.203], [7.293, 3.114, 5.596], [2.915, 6.08, 5.07], [1.059, 3.51, 9.633], [3.371, 5.82, 8.226], [4.822, 3.277, 6.514], [7.117, 3.914, 8.624], [0.783, 10.261, 9.938], [1.555, 5.878, 5.96], [7.352, 6.037, 10.775], [3.652, 4.265, 8.643], [3.831, 10.454, 5.083], [1.917, 5.953, 7.541], [3.85, 1.557, 8.293], [6.113, 4.17, 6.042], [2.15, 4.167, 12.27], [7.183, 7.137, 9.614], [9.844, 7.802, 13.283], [6.168, 8.687, 12.182], [1.891, 1.73, 5.936], [5.171, 9.845, 7.222], [1.653, 5.782, 11.87], [8.015, 0.734, 6.752], [0.844, 2.901, 6.44], [8.888, 6.492, 13.343], [9.223, 9.119, 5.586], [2.683, 10.059, 7.368], [0.941, 3.118, 8.054], [0.176, 8.914, 9.311], [7.634, 8.614, 9.108], [2.395, 0.167, 5.881], [9.232, 5.167, 14.137], [9.12, 8.846, 9.667], [8.362, 2.306, 6.573], [2.6, 1.119, 11.212], [4.749, 7.971, 5.164], [0.517, 7.113, 5.702], [4.431, 6.442, 5.549], [0.504, 5.054, 9.68], [0.293, 8.938, 7.701], [2.324, 3.655, 10.678], [5.069, 9.499, 5.622], [7.289, 1.598, 17.845], [1.022, 2.42, 19.649], [8.932, 0.494, 18.688], [3.682, 9.213, 22.137], [4.8, 7.464, 22.426], [6.165, 0.461, 23.898], [7.534, 6.229, 17.863], [3.681, 5.718, 22.138], [4.798, 0.463, 22.423], [4.884, 7.204, 14.019], [6.303, 3.242, 15.767], [7.463, 9.207, 23.527], [3.682, 2.215, 22.136], [2.324, 10.452, 16.873], [8.933, 5.71, 22.138], [6.209, 2.207, 21.94], [8.608, 0.457, 23.949], [7.612, 7.428, 20.075], [9.58, 9.802, 13.505], [2.215, 9.211, 23.531], [9.058, 7.44, 18.402], [3.358, 3.965, 23.95], [5.054, 8.981, 18.093], [5.095, 3.959, 20.327], [8.607, 3.956, 23.948], [4.797, 3.966, 22.424], [8.612, 7.459, 23.955], [7.46, 2.206, 23.524], [1.034, 8.854, 16.569], [7.429, 3.904, 19.452], [10.02, 2.079, 18.235], [2.212, 2.213, 23.526], [3.484, 4.089, 18.994], [0.916, 3.964, 23.9], [8.934, 9.207, 22.137], [1.12, 9.537, 19.962], [2.395, 5.965, 19.282], [10.052, 7.459, 22.429], [10.048, 3.958, 22.424], [0.963, 9.202, 21.946], [7.463, 5.708, 23.527], [10.248, 0.547, 20.334], [6.396, 9.142, 19.802], [3.364, 7.466, 23.957], [3.742, 0.174, 18.252], [10.313, 5.834, 18.38], [2.716, 8.881, 19.082], [2.429, 3.651, 20.491], [6.211, 9.205, 21.942], [6.17, 7.459, 23.9], [6.358, 2.25, 19.826], [2.592, 7.52, 16.648], [6.166, 3.962, 23.898], [2.212, 5.714, 23.53], [10.457, 9.479, 18.32], [0.959, 2.207, 21.942], [7.566, 0.534, 20.154], [3.729, 7.326, 18.396], [6.21, 5.709, 21.942], [5.016, 0.337, 20.105], [0.96, 5.707, 21.944], [10.396, 4.135, 20.308], [7.822, 9.253, 18.254], [3.358, 0.465, 23.948], [8.932, 2.206, 22.134], [4.939, 0.598, 16.342], [0.921, 7.458, 23.905], [0.917, 0.463, 23.899], [4.812, 2.34, 18.281], [6.489, 5.717, 19.624], [0.052, 7.48, 20.25], [10.048, 0.458, 22.425], [2.246, 0.742, 19.617], [4.826, 5.594, 18.145], [2.112, 3.095, 17.999], [8.604, 10.425, 14.977], [5.015, 7.418, 20.179], [2.335, 7.581, 13.558], [9.782, 7.821, 16.554], [5.307, 0.555, 11.58], [6.783, 8.941, 15.905], [0.707, 5.721, 19.929], [2.456, 1.112, 14.357], [8.878, 4.098, 17.039], [7.422, 7.11, 13.851], [9.108, 3.081, 12.592], [4.616, 5.017, 15.283], [5.895, 1.966, 16.814], [0.871, 9.545, 14.706], [1.018, 3.287, 12.986]]}, "structure_after_r2SCAN": {"cell_angstrom": [10.5, 10.5, 29.0], "elements": "Si O O Si O O Si O O O O O O O O O O O Si Si O Si O O O O Si Si O O Si O O Si Si O Si O Si Si O O O O Si Si O O O O O O O Si Si O O O Si Si Si O O Si O O O Si O O O Si O Hf Hf O Hf O O O Hf O O Hf O O O O O O Hf Hf Hf O O O O Hf O Hf Hf O O Hf Hf O O Hf O Hf Hf O Hf O Hf O Hf O O O O O Hf O O Hf O O O Hf O O O O O O O O O O O Hf O Hf O O O O O Ba O O Ba Ge Ba Ba O Ba Ba Ge O O", "tags": "110110010111001001101111011001000100010100000111100100100011011010001010111222122112212221121211222211121221122221121111221122121121211221221112111111111111111111", "positions_angstrom": [[3.693, 10.601, 11.159], [3.015, 6.492, 9.655], [6.627, 9.704, 5.187], [0.862, 1.086, 10.888], [8.504, 6.17, 11.738], [6.718, 4.893, 7.381], [4.509, 2.993, 8.094], [5.892, 2.916, 8.925], [7.6, 8.615, 7.478], [0.147, 0.808, 12.292], [5.912, 6.25, 11.659], [6.714, 9.826, 9.763], [5.556, 5.339, 5.043], [1.045, 4.351, 5.704], [3.869, 9.853, 9.693], [8.348, 3.036, 8.044], [1.243, 9.675, 5.318], [7.446, 4.645, 10.019], [1.48, 6.318, 10.256], [0.204, 8.68, 6.094], [3.219, 9.774, 12.416], [6.555, 10.242, 11.352], [3.3, 4.208, 13.155], [0.861, 7.797, 10.12], [4.457, 6.346, 7.163], [7.894, 0.314, 12.005], [5.863, 7.427, 12.812], [7.862, 9.688, 6.263], [9.864, 2.401, 6.007], [0.096, 2.435, 10.311], [4.021, 10.445, 8.203], [7.293, 3.114, 5.596], [2.915, 6.08, 5.07], [0.955, 3.633, 9.596], [3.371, 5.82, 8.226], [4.822, 3.277, 6.514], [7.117, 3.914, 8.624], [0.678, 10.399, 9.813], [1.555, 5.878, 5.96], [7.245, 6.098, 10.735], [3.652, 4.265, 8.643], [3.831, 10.454, 5.083], [1.917, 5.953, 7.541], [3.85, 1.557, 8.293], [6.113, 4.17, 6.042], [2.026, 4.288, 12.212], [7.137, 7.178, 9.556], [9.498, 8.107, 13.168], [6.167, 8.863, 12.142], [1.891, 1.73, 5.936], [5.171, 9.845, 7.222], [1.621, 5.906, 11.833], [8.015, 0.734, 6.752], [0.844, 2.901, 6.44], [8.685, 6.714, 13.317], [9.223, 9.119, 5.586], [2.683, 10.059, 7.368], [0.941, 3.118, 8.054], [0.132, 8.988, 9.3], [7.602, 8.653, 9.097], [2.395, 0.167, 5.881], [9.202, 5.47, 14.142], [9.083, 8.872, 9.673], [8.362, 2.306, 6.573], [2.494, 1.249, 11.021], [4.749, 7.971, 5.164], [0.517, 7.113, 5.702], [4.431, 6.442, 5.549], [0.442, 5.196, 9.61], [0.293, 8.938, 7.701], [2.214, 3.782, 10.627], [5.069, 9.499, 5.622], [7.071, 2.293, 17.498], [0.774, 3.096, 19.266], [8.682, 1.16, 18.292], [3.409, 9.912, 21.742], [4.526, 8.164, 22.031], [5.891, 1.161, 23.503], [7.278, 6.916, 17.505], [3.407, 6.418, 21.742], [4.524, 1.163, 22.028], [4.596, 7.426, 13.753], [6.207, 3.789, 15.317], [7.19, 9.906, 23.131], [3.409, 2.915, 21.74], [2.081, 11.117, 16.482], [8.659, 6.41, 21.742], [5.935, 2.907, 21.544], [8.334, 1.157, 23.553], [7.34, 8.137, 19.703], [9.432, 10.111, 13.421], [1.941, 9.911, 23.135], [8.804, 8.126, 18.031], [3.085, 4.665, 23.554], [4.776, 9.654, 17.726], [4.835, 4.635, 19.932], [8.334, 4.655, 23.552], [4.524, 4.666, 22.028], [8.339, 8.159, 23.559], [7.186, 2.906, 23.129], [0.884, 9.41, 16.366], [7.19, 4.602, 19.117], [9.806, 2.713, 17.831], [1.938, 2.913, 23.13], [3.215, 4.785, 18.642], [0.642, 4.663, 23.504], [8.66, 9.906, 21.742], [0.852, 10.243, 19.584], [2.147, 6.651, 18.933], [9.778, 8.158, 22.034], [9.774, 4.658, 22.029], [0.689, 9.902, 21.551], [7.189, 6.408, 23.131], [9.991, 1.245, 19.945], [6.148, 9.845, 19.417], [3.09, 8.165, 23.561], [3.494, 0.852, 17.86], [10.1, 6.556, 17.99], [2.306, 9.509, 18.502], [2.163, 4.333, 20.123], [5.937, 9.905, 21.547], [5.897, 8.159, 23.505], [6.114, 2.946, 19.439], [2.423, 8.057, 16.249], [5.892, 4.662, 23.503], [1.938, 6.414, 23.134], [10.164, 10.146, 17.974], [0.685, 2.907, 21.546], [7.309, 1.203, 19.773], [3.503, 7.98, 18.043], [5.936, 6.408, 21.546], [4.747, 1.047, 19.684], [0.687, 6.407, 21.549], [10.134, 4.823, 19.893], [7.538, 9.936, 17.842], [3.084, 1.164, 23.553], [8.658, 2.906, 21.739], [4.738, 1.226, 15.973], [0.647, 8.158, 23.51], [0.643, 1.163, 23.504], [4.605, 3.06, 17.828], [6.237, 6.399, 19.254], [-0.226, 8.17, 19.876], [9.774, 1.157, 22.029], [2.003, 1.396, 19.234], [4.596, 6.263, 17.783], [1.893, 3.75, 17.634], [8.419, 10.978, 14.746], [4.729, 8.12, 19.806], [2.03, 7.902, 13.454], [9.561, 8.485, 16.198], [5.217, 0.705, 11.426], [6.463, 9.478, 15.542], [0.448, 6.42, 19.56], [2.396, 1.528, 14.081], [8.685, 4.764, 16.713], [7.147, 7.136, 13.812], [8.904, 3.228, 12.656], [4.3, 5.374, 15.136], [5.716, 2.59, 16.42], [0.722, 9.921, 14.47], [0.822, 3.493, 12.896]]}, "run_times": ["melt and quench of 2 cells with the learned potential PET-MAD, 64 runs (162 atoms): 2,371 to 5,927 s each on 4 vCPUs (AMD EPYC, Intel Xeon).", "r²SCAN relaxation, 126 runs (162 atoms): 121 to 983 s each on 16 vCPUs (AMD EPYC, Intel Xeon).", "HSE06 single point, 4 runs (162 atoms): 377 to 1,024 s each on 16 vCPUs (AMD EPYC, Intel Xeon).", "r²SCAN relaxation (162 atoms): 635 s on 16 vCPUs (AMD EPYC)."]}